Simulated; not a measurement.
{"formula": "Ca3WO6", "space_group": "P2_1/c", "property": "core-level binding energy in X-ray photoemission", "of": {"line": "O 1s"}, "method": {"name": "HSE06 without the valence electrons' spin–orbit coupling, with a core electron taken out of one atom in a supercell of 80 atoms, and the valence electrons relaxed (ΔSCF)", "program": "dft", "known_error": "In our tests without moments, this calculation in HSE06 missed 25 measured lines of B to Ti by 0.45 eV on average, mostly on the low side."}, "notes": ["The hole leaves the supercell charged. The DFT code adds 0.51 eV for its periodic images, with the electrons' permittivity of 3.9 to 4.1 that it gives in r²SCAN.", "Counted from the valence band's top, an energy tells as much of that top as of the atom's charge, and a spectrum that is counted from the Fermi level would lie higher.", "The sites of O are numbered as the structure lists them, and a value without a site is the mean over its atoms.", "The energies are the calculation's own, with no measured line to set their scale. In the supercell, the DFT code's search for a lower state of the electrons was off. Satellites, vibrations and surfaces are left out.", "The remaining notes are on the crystal's structure and ground state.", "A real form can lie above another if it is made at high pressure or temperature. DFT can also misrank two forms, as r²SCAN puts rutile above anatase, and hcp Co above bcc.", "In a wide-gap oxide of Ti, V, Nb, Ta, Mo or W, the gap in r²SCAN is typically 0 to 15% below the measured edge of absorption, by our tests."], "caution": "The crystal's structure or ground state is in some doubt; see the notes after the results.", "structure": {"cell": {"a": 5.527, "b": 5.814, "c": 9.692, "beta": 124.47}, "sites": [["Ca", "2a", 0, 0, 0], ["Ca", "4e", 0.2265, 0.0585, 0.7431], ["W", "2d", 0.5, 0, 0.5], ["O", "4e", 0.1658, 0.1754, 0.4497], ["O", "4e", 0.2609, 0.7251, 0.4279], ["O", "4e", 0.3911, 0.0546, 0.2753]], "relaxed_in": "r²SCAN", "starting_structure": "a measured one from the Crystallography Open Database"}, "values": {"binding_energy_from_the_valence_band_top_eV": 526.23, "binding_energy_from_the_valence_band_top_by_site_eV": {"O1": 526.3, "O2": 526.17, "O3": 526.23}, "counted_from": "the valence band's top"}, "ground_state": {"method": "r²SCAN", "program": "dft", "energy_above_hull_meV_per_atom": 8, "magnetic_order": "none"}, "notes_on_the_results": {"notes": ["The same calculation in plain r²SCAN gives a mean of 527.66 eV. Part of that difference is the core's own, and alike in all of the element's crystals.", "The remaining notes are on the crystal's structure and ground state.", "The crystal lies 8 meV per atom above another structure of this formula, one from the Materials Project in space group R-3."]}, "run_times": {"this_property": ["HSE06 single point (20 atoms, 16 k-points): 69 s on 16 vCPUs (AMD EPYC).", "r²SCAN DFPT permittivity and Born charges with their ground state (20 atoms, 36 k-points, 144-point k-mesh for the field's response in a reduced basis): 1.9 min on 16 vCPUs (AMD EPYC).", "pydefect, image-charge correction: 2 s on 4 vCPUs (AMD EPYC).", "HSE06 ΔSCF core-level binding energy from a ground state and a spin-polarised core-hole run, 3 runs (80 atoms, 4 k-points): 11 to 13 min each on 32 vCPUs (AMD EPYC), summing to 36 min.", "r²SCAN single point (20 atoms, 16 k-points): 9 s on 4 vCPUs (Intel Xeon).", "r²SCAN ΔSCF core-level binding energy from a ground state and a spin-polarised core-hole run, 3 runs (80 atoms, 4 k-points): 46 to 56 s each on 16 vCPUs (AMD EPYC), summing to 2.6 min.", "Together these used 21 vCPU-hours."]}}